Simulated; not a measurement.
{"formula": "InSe3", "space_group": "P1", "property": "point defect", "of": {"defect": "As on Se's site", "site": ["Se", "1a", 0.9793, 0.7258, 0.347]}, "method": {"name": "HSE06 supercell at one k-point, with the atoms held where r²SCAN+rVV10 left them after a search in PBEsol, and corrected for its size", "program": "VASP 6.6.1, with our DFT code for the band gap and the permittivities, and pydefect 0.10.1 for the correction", "known_error": "Only two deep acceptors' levels were checked, which were 0.06 and 0.13 eV deeper than measured; it binds localised holes less deeply than our study in r²SCAN, by up to 2 eV in the widest gaps."}, "notes": ["Only the nearest neighbours are listed, so longer bonds may be left out."], "caution": "Some of these results are doubtful; see the notes after them.", "values": {"host_band_gap_eV": 1.4, "stable_charges": [0, -1], "further_charges_may_be_stable": true, "transition_levels": [{"charges": "0/-1", "above_valence_band_eV": null, "below_conduction_band_eV": null}]}, "structure": {"cell": {"a": 4.102, "b": 7.622, "c": 8.078, "alpha": 67.22, "beta": 84, "gamma": 81}, "sites": [["In", "1a", 0, 0, 0], ["In", "1a", 0.4339, 0.4613, 0.7293], ["Se", "1a", 0.2597, 0.8247, 0.5396], ["Se", "1a", 0.4144, 0.5359, 0.2465], ["Se", "1a", 0.4706, 0.2672, 0.5252], ["Se", "1a", 0.5559, 0.9015, 0.8641], ["Se", "1a", 0.9059, 0.3609, 0.9621], ["Se", "1a", 0.9793, 0.7258, 0.347]], "relaxed_in": "r²SCAN+rVV10", "starting_structure": "a calculated one from the Alexandria database"}, "ground_state": {"method": "r²SCAN+rVV10", "program": "our DFT code", "energy_above_hull_meV_per_atom": 85, "magnetic_order": "none"}, "notes_on_the_results": {"notes": ["Charges from +1 to −1 were calculated, in a supercell of 48 atoms whose images lie 10.9 Å apart. There, at one mean-value k-point, away from Γ, VASP relaxed eleven defect structures with PBEsol, and then, with r²SCAN+rVV10, the best at each charge that the defect held. A relaxation stops, often at its first step in the second functional, once it is predicted to gain under 4 meV more in the first or 8 meV in the second, and that gain is counted. One that runs out of steps may have up to 50 meV left. The size correction (after Kumagai and Oba) uses a static permittivity of 8.7 to 19.7 by axis. Of three sites it is on the one that is lowest at a charge of −1, by 0.84 and 0.92 eV in PBEsol. Its other charges were started only there, and on another site its levels may differ. Of the six sites that Se has, only three were calculated.", "VASP then ran HSE06 on two of the defect's structures and on the perfect cell, with the atoms held. Those are the states that were stable in r²SCAN or might become so, and the hybrid hasn't tested any other charge. The valence-band top is the perfect cell's highest level, moved by r²SCAN's step from its k-point to the true top, and the gap of 1.4 eV is HSE06's by our DFT code.", "A carrier is widely spread in the hybrid. In so small a cell its exchange with itself and the size correction then make its level too deep, so that isn't settled. In our tests such acceptors came out 0.15 to 0.35 eV deeper than measured.", "As the Fermi level rises through the gap, the defect's charge goes from 0 to −1. (0/−1) isn't settled, and came out 0.38 eV above the valence-band top and 1.02 eV below the conduction-band bottom. No positive state was found to be stable in the gap (but no starting structure put a second hole into the first one's distortion).", "Counting from the valence-band top, the study from r²SCAN+rVV10's energies, in the same gap, has (0/−1) at 0.39 eV. That study's energy at a charge of 0 isn't plain r²SCAN's, whose self-interaction tends to spread a carrier. The trapped hole's energy is taken from its orbital, as calculated in the same structure without that carrier.", "At a charge of −1, it has 2 Se at 2.43 Å and 1 In at 2.68 Å, where Se had 2 Se at 2.40 to 2.42 Å and 1 In at 2.77 Å. At a charge of 0, with one unpaired electron and 77% of the atoms' spin on three Se, it has 2 Se at 2.43 to 2.46 Å and 1 In at 2.68 Å, where Se had 2 Se at 2.40 to 2.42 Å and 1 In at 2.77 Å.", "At a charge of 0 a carrier has a wide orbital, which in so small a cell gains up to 0.09 eV too much by exchange with itself, so it may be bound that much less. With self-interaction taken out, the study in r²SCAN traps a hole 0.39 eV from the valence-band top, at a charge of 0. Methods can differ by half an eV or more on such a carrier, even on one structure.", "The remaining notes are on the crystal's structure and ground state.", "Another structure of this formula, one from Alexandria in space group P1 too but with its atoms arranged differently, lies 22 meV per atom below the crystal.", "At its size, the gap in r²SCAN+rVV10 is typically 20 to 40% too narrow, by our tests, and can be under half the real one."]}, "run_times": {"this_property": ["Our DFT code, r²SCAN single point (8 atoms, 48 k-points): 16 s on 4 vCPUs (AMD EPYC).", "Our DFT code, r²SCAN single point (8 atoms, 180 k-points): 14 s on 16 vCPUs (AMD EPYC).", "Our DFT code, r²SCAN single point with band energies (8 atoms, 96 k-points, bands at 298 k-points): 22 s on 16 vCPUs (AMD EPYC).", "Our DFT code, r²SCAN single point with band energies (8 atoms, 96 k-points, bands at 22 k-points): 32 s on 4 vCPUs (AMD EPYC).", "Our DFT code, HSE06 single point with band energies (8 atoms, 72 k-points, bands at 5 k-points): 6.3 min on 16 vCPUs (Intel Xeon).", "Our DFT code, r²SCAN single point with band energies (8 atoms, 96 k-points, bands at 4 k-points): 28 s on 4 vCPUs (Intel Xeon).", "Our DFT code, r²SCAN DFPT Γ-point phonons, permittivity and Born charges with their ground state (8 atoms, 96 k-points, further k-points of its own for the field's response): 4.1 min on 16 vCPUs (Intel Xeon).", "pydefect, finite-size charge corrections, 25 runs: 2 to 3 s each on 4 vCPUs, summing to 59 s.", "Its runs, timed or not, include those on the perfect crystal, and the semilocal search for the defect's structures."]}}